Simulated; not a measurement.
{"fragment": "O", "formula": "O", "face": "tetragonal MoSi₂(110)", "about": "Part of a network of reactions for the thermal atomic layer deposition of MoSi2 on itself. The slab was cut from the crystal at rev-vdW-DF2's lattice (a = 3.215, c = 7.867 Å), and is 6.8 Å thick, with its lowest 50% of atoms held and Mo and Si outermost. In rev-vdW-DF2 its surface energy is 8% above that of the lowest face that was tried, (112), at chemical potentials midway between those of the film's equilibria with its two neighbouring solids. In rev-vdW-DF2's tests of this slab with Cl, CO and an adatom, a finer k-mesh than the energies' moved an energy of adsorption by up to 0.005 eV (0.2%), a wider cell (where the site was the same) by 0.007 eV (0.3%), and more held layers by 0.04 eV (2.1%), where the percentages are of those energies' mean size. The film is taken to be this form of the crystal, though it may grow in another, or be amorphous.", "method": "Plane-wave PAW DFT. rev-vdW-DF2 made the structures and vibrations, from starts that learned potentials proposed, and r²SCAN+rVV10, optB88-vdW and RPBE are single points on those structures. optB88-vdW is close kin to rev-vdW-DF2, so their agreement shows little, and RPBE has no dispersion, so it binds large fragments too weakly. A star marks what is adsorbed. Each fragment is alone in its cell on a clean face, where a film that grows is crowded and rough. Energies are electronic, with no zero-point energy unless they say so. The slab is Mo28Si56, with its lowest 42 atoms held, in a cell of 1.25 nm² by 20 Å, with a dipole correction. Its k-mesh is 2×2 shifted for structures and 3×3 for energies, which are extrapolated from a Gaussian smearing of 0.2 eV. Each energy had a search for lower electronic states. rev-vdW-DF2's also tested for a magnet, and the other methods have spin only where it found one. Free molecules and solids were relaxed in rev-vdW-DF2 too, in cells and meshes of their own, and each method has one cutoff for them and the slab. Atoms count as bonded within 1.22 times the sum of their covalent radii plus 0.1 Å, and hollows of different stacking aren't told apart. Wavenumbers are with the slab held still, so by the reduced mass the stretch of a bond to one of its atoms is too low, by up to about half where that atom is much the lighter.", "search": "The learned potential PET-MAD relaxed 32 starts, which were made by docking it at random sites. Another learned potential relaxed 48 more starts. DFT relaxed 4 of the proposed structures.", "known_errors": ["Against 9 binding energies of H, O and small molecules on Ru, Rh and Ir, derived from measurements, the mean absolute error was 0.33 eV (29% of the mean size) in rev-vdW-DF2, 0.49 (43%) in r²SCAN+rVV10, 0.33 (29%) in optB88-vdW and 0.29 (25%) in RPBE. In rev-vdW-DF2, all of them were too strong. RPBE's error is mostly that of NH₃ and two alkanes, which it binds too weakly or not at all. In rev-vdW-DF2, 7 differences between them of over 0.2 eV (0.61 on average) were 25% off, and 100% had the right sign. So rev-vdW-DF2 missed our pass mark (0.2 eV and 25%, with differences under 50% off and 85% right in sign). Trends between faces are barely tested. No measured case had a halogen, a precursor or a large ligand, or was on Mo or a compound.", "A random 75 early fragments were searched again, about three times as hard and from another seed. In rev-vdW-DF2 that found a state over 0.1 eV lower (3% of a mean formation energy) in 6 of them, by at most 0.8 eV. The larger ones among them had had about 50 to 65 starts on PET-MAD, where later ones have 112."], "formation_energy_eV": {"reaction": "H2O(g) → O* + H2(g)", "rev-vdW-DF2": -1.01, "r²SCAN+rVV10": -1.03, "optB88-vdW": -1.1, "RPBE": -0.6, "range": "0.50 eV, 53% of their mean size (0.09 eV without RPBE)", "signs": "agree"}, "in_rev-vdW-DF2": {"bonded": "O to 1 Mo and 2 Si", "bonds_to_the_slab_Å": {"O1–Si(s)": [1.82, 1.82], "O1–Mo(s)": [2.24]}, "bader_charge_e": -1.51, "work_function_eV": {"clean": 4.45, "with_it": 4.52}, "d_band_centre_of_the_bonded_atoms_when_clean_eV": -0.11, "largest_move_of_a_slab_atom_Å": 0.09, "wavenumbers_cm-1": "220 333 505", "poses_and_their_eV_above_it_on_the_structures_mesh": [["O to 1 Mo and 2 Si", 0.0], ["O to 1 Mo and 2 Si", 0.21], ["O to 2 Mo and 2 Si", 0.27]], "structure_Å": "O1 0.00 0.00 1.15; Si(s) 1.39 0.26 0.00; Si(s) -1.20 0.75 0.00; Mo(s) -0.35 -1.83 -0.10"}, "run_times": ["a search for a fragment's poses with the learned potential PET-MAD (85 atoms): 46 s on 16 vCPUs (Intel Xeon).", "relaxations with a learned potential, and not DFT (85 atoms): 4 s on one shared H100.", "rev-vdW-DF2 relaxation of a slab, 5 runs (84 to 85 atoms): 23 to 104 s each on 16 vCPUs (AMD EPYC, Intel Xeon).", "rev-vdW-DF2 single point on a slab, with a search for lower electronic states, 3 runs (84 to 85 atoms): 59 to 717 s each on 16 vCPUs (Intel Xeon).", "r²SCAN+rVV10 single point on a slab, with a search for lower electronic states, 2 runs (84 to 85 atoms): 100 to 240 s each on 16 vCPUs (AMD EPYC, Intel Xeon).", "optB88-vdW single point on a slab, with a search for lower electronic states, 2 runs (84 to 85 atoms): 35 to 95 s each on 16 vCPUs (AMD EPYC, Intel Xeon).", "RPBE single point on a slab, with a search for lower electronic states, 2 runs (84 to 85 atoms): 38 to 46 s each on 16 vCPUs (Intel Xeon).", "rev-vdW-DF2 force constants of an adsorbate by finite differences in the DFT code (85 atoms): 91 s on 16 vCPUs (AMD EPYC)."]}